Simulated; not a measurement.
{"formula": "V2NiRh9", "space_group": "P4/mmm", "property": "plasma frequency and Fermi velocity", "method": {"name": "r²SCAN", "program": "The DFT code and BoltzTraP2 26.3.1", "known_error": "In our tests on 28 metals, its plasma frequencies missed the measured ones by 13% in the median and were mostly too high, most of all in the magnets Fe and FeSn, at 1.7 and 2.6 times the measured."}, "notes": ["The sums over the Fermi surface are at 300 K, without spin–orbit coupling. The plasma frequency is Drude's, unscreened. All electrons are taken to have one mean free path λ, which isn't calculated. Correlations that make electrons heavier are left out.", "These are the figures of the magnetic order that is given, and can change much with that order.", "The remaining notes are on the crystal's structure and ground state.", "r²SCAN can give a metal moments that are too large, or that the real one lacks, and can choose the wrong order."], "caution": "Some of these results are doubtful; see the notes after them.", "structure": {"cell": {"a": 3.766, "c": 11.267}, "sites": [["V", "2g", 0, 0, 0.3282], ["Ni", "1a", 0, 0, 0], ["Rh", "1c", 0.5, 0.5, 0], ["Rh", "2e", 0, 0.5, 0.5], ["Rh", "2h", 0.5, 0.5, 0.3339], ["Rh", "4i", 0, 0.5, 0.1685]], "relaxed_in": "r²SCAN", "starting_structure": "a calculated one from the Alexandria database"}, "values": {"plasma_frequency_eV": 3.92, "rms_fermi_velocity_1e5_m_per_s": 3.02, "resistivity_times_mean_free_path_1e-16_ohm_m2": 11.1, "lowest_plasma_frequency_eV": 3.7, "highest_plasma_frequency_eV": 4.03, "resistivity_times_mean_free_path_along_best_axis_1e-16_ohm_m2": 10.4, "resistivity_times_mean_free_path_along_worst_axis_1e-16_ohm_m2": 13.1}, "ground_state": {"method": "r²SCAN", "program": "dft", "energy_above_hull_meV_per_atom": 19, "magnetic_order": "antiferromagnetic"}, "notes_on_the_results": {"notes": ["The plasma frequency is 4.03 eV in the ab plane and 3.70 along c, with a root mean square of 3.92. On their own k-mesh, these sums have 0.86 states per eV and atom at the Fermi level.", "The resistivity times λ is 10.4 × 10⁻¹⁶ Ω m² in the ab plane and 13.1 along c, with a harmonic mean of 11.1.", "A check of the slopes at some points suggests that the interpolation makes the plasma frequency about 5% too low."]}, "run_times": {"this_property": ["r²SCAN single point with band energies, 119 runs (24 atoms, 400 k-points, spin-polarised): from 75 s (bands at 160 k-points) to 4.4 min (bands at 223 k-points) on 16 vCPUs, summing to 4.6 h.", "BoltzTraP2, band interpolation and Boltzmann transport, 5 runs (24 atoms, 40 bands): from 7 s (54 irreducible k-points) to 32 s (1,978 irreducible k-points) on 4 vCPUs (Intel Xeon), summing to 66 s.", "BoltzTraP2, band interpolation and Boltzmann transport, 2 runs (24 atoms, 40 bands): 3.2 min (5,129 irreducible k-points) and 16 min (14,865 irreducible k-points) on 32 vCPUs.", "Together these used 84 vCPU-hours."]}}